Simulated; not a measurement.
{"series": "Al(CH3CH(CH2)CH3)(MeCp)* → Al(CH3CH(CH2)CH3)* + (MeCp)* (CH3CH(CH2)CH3 is isobutyl, C4H9) (MeCp is methylcyclopentadienyl, C6H7), on the clean faces of conductors", "what_changes": "the face", "about": "These values are gathered from the members' own records, and the series may have further members that aren't given here. A pair of members is compared in the methods that have both. The methods disagree on it if two put it in opposite orders, each by more than any stated margin, and it's otherwise too close to tell if one is within that margin. Signs are counted likewise. A percentage is null where the mean size is within the margin. Agreement between methods doesn't show that they're right.", "quantities": [{"quantity": "the reaction's energy, in eV", "methods_and_checks": ["Plane-wave PAW DFT. rev-vdW-DF2 made the structures and vibrations, from starts that learned potentials proposed, and r²SCAN+rVV10, optB88-vdW and RPBE are single points on those structures. optB88-vdW is close kin to rev-vdW-DF2, so their agreement shows little, and RPBE has no dispersion, so it binds large fragments too weakly. A star marks what is adsorbed. Each fragment is alone in its cell on a clean face, where a film that grows is crowded and rough. Energies are electronic, with no zero-point energy unless they say so. Against 9 binding energies of H, O and small molecules on Ru, Rh and Ir, derived from measurements, the mean absolute error was 0.33 eV (29% of the mean size) in rev-vdW-DF2, 0.49 (43%) in r²SCAN+rVV10, 0.33 (29%) in optB88-vdW and 0.29 (25%) in RPBE. In rev-vdW-DF2, all of them were too strong. RPBE's error is mostly that of NH₃ and two alkanes, which it binds too weakly or not at all. In rev-vdW-DF2, 7 differences between them of over 0.2 eV (0.61 on average) were 25% off, and 100% had the right sign. So rev-vdW-DF2 missed our pass mark (0.2 eV and 25%, with differences under 50% off and 85% right in sign). Trends between faces are barely tested. No measured case had a halogen, a precursor or a large ligand, or was on Mo or a compound. In all 26 whole reactions that were checked against tabulated enthalpies (of metal halides, carbonyls and RuO₄), all four methods put the way from the gaseous precursor to the film too far uphill, by a mean 1.6 to 1.9 eV a molecule (47% to 57% of the mean size). Their spread doesn't show this error, and how it's shared among the steps is unknown."], "members": [{"member": "Al₃Sc(111)", "rev-vdW-DF2": -0.89, "r²SCAN+rVV10": -0.97, "optB88-vdW": -0.84, "RPBE": -0.91}, {"member": "D0₂₃-ZrAl₃(110)", "rev-vdW-DF2": -0.24, "r²SCAN+rVV10": -0.23, "optB88-vdW": -0.23, "RPBE": -0.43}], "agreement": {"margin": 0.05, "all methods but RPBE": {"on_each_member's_sign": {"agree": 2, "disagree": 0}, "on_each_pair's_order": {"agree": 1, "disagree": 0}}, "all methods": {"on_each_member's_sign": {"agree": 2, "disagree": 0}, "on_each_pair's_order": {"agree": 1, "disagree": 0}}, "r²SCAN+rVV10 against rev-vdW-DF2": {"on_each_member's_sign": {"agree": 2, "disagree": 0}, "on_each_pair's_order": {"agree": 1, "disagree": 0}, "mean_difference": -0.035, "mean_absolute_difference_as_percent_of_the_mean_size": 8.0, "mean_absolute_difference_in_changes_between_members_as_percent_of_their_mean_size": 13.8}, "optB88-vdW against rev-vdW-DF2": {"on_each_member's_sign": {"agree": 2, "disagree": 0}, "on_each_pair's_order": {"agree": 1, "disagree": 0}, "mean_difference": 0.03, "mean_absolute_difference_as_percent_of_the_mean_size": 5.3, "mean_absolute_difference_in_changes_between_members_as_percent_of_their_mean_size": 6.2}, "RPBE against rev-vdW-DF2": {"on_each_member's_sign": {"agree": 2, "disagree": 0}, "on_each_pair's_order": {"agree": 1, "disagree": 0}, "mean_difference": -0.105, "mean_absolute_difference_as_percent_of_the_mean_size": 18.6, "mean_absolute_difference_in_changes_between_members_as_percent_of_their_mean_size": 26.2}}}, {"quantity": "the barrier, as the rise from the reactants to the highest of them, the top and the products, in eV", "methods_and_checks": ["Plane-wave PAW DFT. rev-vdW-DF2 made the structures and vibrations, from starts that learned potentials proposed, and r²SCAN+rVV10, optB88-vdW and RPBE are single points on those structures. optB88-vdW is close kin to rev-vdW-DF2, so their agreement shows little, and RPBE has no dispersion, so it binds large fragments too weakly. A star marks what is adsorbed. Each fragment is alone in its cell on a clean face, where a film that grows is crowded and rough. Energies are electronic, with no zero-point energy unless they say so. Against 15 barriers of small molecules on Ru, Rh, Ir and NiAl, derived from measurements (three are those of functionals that match molecular beams, one of them RPBE), the mean absolute error was 0.41 eV (46% of the mean size) in rev-vdW-DF2, 0.50 (55%) in r²SCAN+rVV10, 0.35 (39%) in optB88-vdW and 0.16 (18%) in RPBE. On average rev-vdW-DF2 put the 7 from the gas 0.56 eV (77%) too low, the 5 splittings on the surface 0.29 eV (31%) too low and the 3 recombinations 0.28 eV (22%) too high. In rev-vdW-DF2, 29 differences between them of over 0.2 eV (0.87 on average) were 58% off, and 86% had the right sign. So rev-vdW-DF2 missed our pass mark (0.2 eV and 25%, with differences under 50% off and 85% right in sign). RPBE met it. Trends between faces are barely tested. No measured case had a halogen, a precursor or a large ligand, or was on Mo or a silicide. In all 26 whole reactions that were checked against tabulated enthalpies (of metal halides, carbonyls and RuO₄), all four methods put the way from the gaseous precursor to the film too far uphill, by a mean 1.6 to 1.9 eV a molecule (47% to 57% of the mean size). Their spread doesn't show this error, and how it's shared among the steps is unknown."], "members": [{"member": "Al₃Sc(111)", "note": "On the lowest proposed path DFT found no saddle, and its start relaxed straight to the products.", "rev-vdW-DF2": 0.11, "r²SCAN+rVV10": 0.06, "optB88-vdW": 0.14, "RPBE": 0.21}, {"member": "D0₂₃-ZrAl₃(110)", "note": "On the lowest proposed path DFT found no saddle, and its start relaxed straight to the products.", "rev-vdW-DF2": 0.0, "r²SCAN+rVV10": 0.0, "optB88-vdW": 0.0, "RPBE": 0.0}], "agreement": {"margin": 0.05, "all methods but RPBE": {"on_each_member's_sign": {"agree": 1, "disagree": 0, "too_close_to_tell": 1}, "on_each_pair's_order": {"agree": 1, "disagree": 0}}, "all methods": {"on_each_member's_sign": {"agree": 1, "disagree": 0, "too_close_to_tell": 1}, "on_each_pair's_order": {"agree": 1, "disagree": 0}}, "r²SCAN+rVV10 against rev-vdW-DF2": {"on_each_member's_sign": {"agree": 1, "disagree": 0, "too_close_to_tell": 1}, "on_each_pair's_order": {"agree": 1, "disagree": 0}, "mean_difference": -0.025, "mean_absolute_difference_as_percent_of_the_mean_size": 45.5, "mean_absolute_difference_in_changes_between_members_as_percent_of_their_mean_size": 45.5}, "optB88-vdW against rev-vdW-DF2": {"on_each_member's_sign": {"agree": 1, "disagree": 0, "too_close_to_tell": 1}, "on_each_pair's_order": {"agree": 1, "disagree": 0}, "mean_difference": 0.015, "mean_absolute_difference_as_percent_of_the_mean_size": 27.3, "mean_absolute_difference_in_changes_between_members_as_percent_of_their_mean_size": 27.3}, "RPBE against rev-vdW-DF2": {"on_each_member's_sign": {"agree": 1, "disagree": 0, "too_close_to_tell": 1}, "on_each_pair's_order": {"agree": 1, "disagree": 0}, "mean_difference": 0.05, "mean_absolute_difference_as_percent_of_the_mean_size": 90.9, "mean_absolute_difference_in_changes_between_members_as_percent_of_their_mean_size": 90.9}}}]}